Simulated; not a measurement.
{"series": "AlI3*, on the clean faces of conductors", "what_changes": "the face", "about": "These values are gathered from the members' own records, and the series may have further members that aren't given here. A pair of members is compared in the methods that have both. The methods disagree on it if two put it in opposite orders, each by more than any stated margin, and it's otherwise too close to tell if one is within that margin. Signs are counted likewise. A percentage is null where the mean size is within the margin. Agreement between methods doesn't show that they're right.", "quantities": [{"quantity": "the energy of AlI3(g) → AlI3*, in eV", "methods_and_checks": ["Plane-wave PAW DFT. rev-vdW-DF2 made the structures and vibrations, from starts that learned potentials proposed, and r²SCAN+rVV10, optB88-vdW and RPBE are single points on those structures. optB88-vdW is close kin to rev-vdW-DF2, so their agreement shows little, and RPBE has no dispersion, so it binds large fragments too weakly. A star marks what is adsorbed. Each fragment is alone in its cell on a clean face, where a film that grows is crowded and rough. Energies are electronic, with no zero-point energy unless they say so. Against 9 binding energies of H, O and small molecules on Ru, Rh and Ir, derived from measurements, the mean absolute error was 0.33 eV (29% of the mean size) in rev-vdW-DF2, 0.49 (43%) in r²SCAN+rVV10, 0.33 (29%) in optB88-vdW and 0.29 (25%) in RPBE. In rev-vdW-DF2, all of them were too strong. RPBE's error is mostly that of NH₃ and two alkanes, which it binds too weakly or not at all. In rev-vdW-DF2, 7 differences between them of over 0.2 eV (0.61 on average) were 25% off, and 100% had the right sign. So rev-vdW-DF2 missed our pass mark (0.2 eV and 25%, with differences under 50% off and 85% right in sign). Trends between faces are barely tested. No measured case had a halogen, a precursor or a large ligand, or was on Mo or a compound. In all 26 whole reactions that were checked against tabulated enthalpies (of metal halides, carbonyls and RuO₄), all four methods put the way from the gaseous precursor to the film too far uphill, by a mean 1.6 to 1.9 eV a molecule (47% to 57% of the mean size). Their spread doesn't show this error, and how it's shared among the steps is unknown."], "members": [{"member": "Al₃Sc(111)", "rev-vdW-DF2": -2.52, "r²SCAN+rVV10": -2.53, "optB88-vdW": -2.54, "RPBE": -1.27}, {"member": "Al₃Ta(110)", "rev-vdW-DF2": -2.66, "r²SCAN+rVV10": -2.75, "optB88-vdW": -2.6, "RPBE": -1.57}, {"member": "Al₃Ti(110)", "note": "In DFT 1 of its 4 starts didn't stay whole, and the lowest of those became AlI2* + I*, so this minimum may be a high and short-lived one, whose energy is no guide to how strongly the face binds it.", "rev-vdW-DF2": -2.43, "r²SCAN+rVV10": -2.47, "optB88-vdW": -2.38, "RPBE": -1.36}, {"member": "CoAl(110)", "rev-vdW-DF2": -3.56, "r²SCAN+rVV10": -3.9, "optB88-vdW": -3.36, "RPBE": -2.09}, {"member": "Cu(111)", "rev-vdW-DF2": -2.37, "r²SCAN+rVV10": -2.89, "optB88-vdW": -2.34, "RPBE": -0.95}, {"member": "D0₂₃-ZrAl₃(110)", "note": "In DFT 1 of its 3 starts didn't stay whole, and the lowest of those became AlI2* + I*, so this minimum may be a high and short-lived one, whose energy is no guide to how strongly the face binds it.", "rev-vdW-DF2": -2.56, "r²SCAN+rVV10": -2.6, "optB88-vdW": -2.51, "RPBE": -1.51}, {"member": "IrAl(110)", "rev-vdW-DF2": -3.26, "r²SCAN+rVV10": -3.6, "optB88-vdW": -3.19, "RPBE": -1.97}, {"member": "Mo(111)", "rev-vdW-DF2": -4.64, "r²SCAN+rVV10": -5.09, "optB88-vdW": -4.56, "RPBE": -3.38}, {"member": "NiAl(100)", "note": "In DFT 1 of its 4 starts didn't stay whole, and the lowest of those became AlI2* + I*, so this minimum may be a high and short-lived one, whose energy is no guide to how strongly the face binds it.", "rev-vdW-DF2": -3.14, "r²SCAN+rVV10": -3.19, "optB88-vdW": -3.18, "RPBE": -1.82}, {"member": "NiAl(110)", "rev-vdW-DF2": -2.06, "r²SCAN+rVV10": -2.22, "optB88-vdW": -2.06, "RPBE": -0.83}, {"member": "Ni₂Al₃(10-11)", "note": "In DFT 1 of its 5 starts didn't stay whole, and the lowest of those became AlI2* + I*, so this minimum may be a high and short-lived one, whose energy is no guide to how strongly the face binds it.", "rev-vdW-DF2": -2.92, "r²SCAN+rVV10": -3.02, "optB88-vdW": -3.01, "RPBE": -1.97}, {"member": "RhAl(110)", "note": "In DFT 3 of its 4 starts didn't stay whole, and the lowest of those became AlI2* + I*, so this minimum may be a high and short-lived one, whose energy is no guide to how strongly the face binds it.", "rev-vdW-DF2": -3.07, "r²SCAN+rVV10": -3.33, "optB88-vdW": -2.98, "RPBE": -1.58}, {"member": "η₂-CuAl(001)", "rev-vdW-DF2": -2.52, "r²SCAN+rVV10": -2.61, "optB88-vdW": -2.61, "RPBE": -1.45}, {"member": "θ-CuAl₂(001)", "note": "In DFT 1 of its 5 starts didn't stay whole, and the lowest of those became AlI2* + I*, so this minimum may be a high and short-lived one, whose energy is no guide to how strongly the face binds it.", "rev-vdW-DF2": -2.18, "r²SCAN+rVV10": -2.13, "optB88-vdW": -2.28, "RPBE": -1.3}, {"member": "θ-CuAl₂(101)", "rev-vdW-DF2": -1.94, "r²SCAN+rVV10": -2.15, "optB88-vdW": -1.97, "RPBE": -0.91}], "agreement": {"margin": 0.05, "all methods but RPBE": {"on_each_member's_sign": {"agree": 15, "disagree": 0}, "on_each_pair's_order": {"agree": 91, "disagree": 7, "too_close_to_tell": 7}}, "all methods": {"on_each_member's_sign": {"agree": 15, "disagree": 0}, "on_each_pair's_order": {"agree": 83, "disagree": 13, "too_close_to_tell": 9}}, "r²SCAN+rVV10 against rev-vdW-DF2": {"on_each_member's_sign": {"agree": 15, "disagree": 0}, "on_each_pair's_order": {"agree": 94, "disagree": 7, "too_close_to_tell": 4}, "mean_difference": -0.177, "mean_absolute_difference_as_percent_of_the_mean_size": 6.6, "mean_absolute_difference_in_changes_between_members_as_percent_of_their_mean_size": 26.2}, "optB88-vdW against rev-vdW-DF2": {"on_each_member's_sign": {"agree": 15, "disagree": 0}, "on_each_pair's_order": {"agree": 98, "disagree": 0, "too_close_to_tell": 7}, "mean_difference": 0.0173, "mean_absolute_difference_as_percent_of_the_mean_size": 2.4, "mean_absolute_difference_in_changes_between_members_as_percent_of_their_mean_size": 12.6}, "RPBE against rev-vdW-DF2": {"on_each_member's_sign": {"agree": 15, "disagree": 0}, "on_each_pair's_order": {"agree": 93, "disagree": 5, "too_close_to_tell": 7}, "mean_difference": 1.19, "mean_absolute_difference_as_percent_of_the_mean_size": 42.7, "mean_absolute_difference_in_changes_between_members_as_percent_of_their_mean_size": 29.6}}}]}